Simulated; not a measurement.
{"material": "amorphous SiO₂/largely crystalline HfO₂ with an oxide layer of 75% La and 25% Nb", "family": "dipole layers between amorphous silica and largely crystalline hafnia", "design": {"dopant": "Nb", "codopant": "La", "share": 75}, "added_cations_1e14_per_cm2": {"La": 5.44, "Nb": 1.81}, "method": "Learned potentials made this structure. NEP89 quenched the two films, and PET-MAD relaxed them, and then, with every mass set to 25 u, melted the middle of the stack at 5000 K, held it at 3200 K for 4.5 ps, cooled it to 1400 K in 9 ps and then to 100 K, and relaxed it. r²SCAN at 500 eV (PAW, Γ point, dipole correction) then relaxed it for up to 12 steps, towards 0.12 eV/Å. Atoms tagged 0 stayed where the potentials put them, and those tagged 2 moved as one body. The undoped stacks' and crystalline oxides' values were calculated beforehand in the DFT code, with the same PAW files. A threshold shift is the vacuum step of a blank, which is the same stack with a layer of HfO₂, less this stack's.", "check_against_measurements": "This method missed its check: for six elements, differences between mean shifts were 0.32 V off, where 0.25 was allowed and predicting no change gives 0.44. That supports a large change's direction, and not its size. The other quantities are unchecked. No measured shift was compared for Nb.", "limits": "There is no silicon channel, gate metal or fixed charge, and the layer was put at the interface by hand. The potentials have no explicit long-range electrostatics. PET-MAD's energies favour large dipoles more than r²SCAN's do, so it probably exaggerates differences between layers. The slab's free faces can set its gap. The melt's height is fixed by an assumed volume for each oxide, which the added thickness mostly repeats.", "note": "This is one small glass. Its step scatters from glass to glass by 0.6 to 1.2 V, depending on the layer, so only the mean of many is a prediction. A state's shares are as the DFT code divides it among the atoms, and another division would give other shares.", "zero_of_the_shifts": "The blank only adds HfO₂ to HfO₂, which should shift nothing, yet its vacuum step lies 0.26 ± 0.05 V from that of the stack with no layer, for an unknown cause. So the zero of these shifts is unsure by about that much, and those from the blank were mostly more negative than the measured ones.", "threshold_shift_of_all_cells_V": {"mean": -0.548, "standard_error": 0.065, "cells": 128, "mean_from_the_stack_with_no_layer": -0.283}, "r2SCAN": {"vacuum_step_hafnia_less_silica_eV": -1.428, "slab_gap_eV": 4.134, "highest_filled_state_shares": {"Si": 0.0, "O": 0.94, "Hf": 0.02, "La": 0.03, "Nb": 0.0}, "lowest_empty_state_shares": {"Si": 0.0, "O": 0.39, "Hf": 0.59, "La": 0.0, "Nb": 0.02}, "threshold_shift_V": -0.081, "largest_force_left_eV_per_angstrom": 0.108, "dopants": {"La": {"effective_coordination_number": 5.89, "oxygen_bond_angstrom": 2.472, "share_of_its_oxygens_on_Si": 0.4, "share_of_its_oxygens_on_Hf": 0.53}, "Nb": {"effective_coordination_number": 4.33, "oxygen_bond_angstrom": 1.893, "share_of_its_oxygens_on_Si": 0.25, "share_of_its_oxygens_on_Hf": 0.25}}, "Si_O_Si_bridges": 43, "oxygens_on_one_Si": 10, "O_O_bonds": 0}, "structure_from_the_learned_potentials": {"cell_angstrom": [10.5, 10.5, 30.0], "elements": "Si O O O O O O Si O Si O O Si O Si Si O O O O O O O Si O Si Si Si O Si O O Si O Si O O O Si Si O O O O O O Si Si O O O O O O Si Si O O O O O Si Si O O O O Si O Si O Si O Hf Hf O Hf Hf Hf O O Hf Hf O O Hf Hf O Hf O O O O O O O Hf O Hf Hf O O O Hf O O O O O O Hf O O Hf O O O Hf O O O Hf O O O Hf O Hf O O O O O O O Hf Hf O Hf Hf O O O O O O La O O O Nb O La O O La La O O La La O O O Nb O", "tags": "0001010101010001011001101010100111000001011010011110001100101100101111101222212122212212112121222111122122112211111112222221122111212121122121111111111111111111111111", "positions_angstrom": [[4.192, 7.309, 6.546], [10.113, 2.678, 7.222], [5.676, 0.878, 5.424], [4.635, 4.438, 12.34], [7.445, 2.252, 6.93], [3.878, 9.314, 12.971], [2.158, 2.069, 6.701], [4.267, 9.692, 11.445], [2.629, 6.923, 6.319], [7.645, 0.884, 15.326], [1.363, 6.406, 8.647], [2.534, 5.435, 10.938], [7.486, 5.762, 8.88], [6.693, 7.176, 8.767], [5.198, 10.013, 6.243], [8.922, 0.209, 9.934], [8.448, 8.192, 6.68], [7.764, 5.362, 10.406], [7.35, 6.296, 14.055], [10.499, 6.681, 6.279], [5.989, 3.708, 5.556], [3.423, 2.657, 11.076], [1.162, 7.606, 10.971], [3.377, 1.341, 7.496], [2.73, 10.031, 10.944], [1.363, 6.176, 7.019], [1.15, 10.431, 11.1], [5.959, 2.256, 6.306], [5.53, 0.246, 11.674], [1.162, 3.162, 7.382], [6.44, 9.789, 7.264], [0.472, 7.33, 13.634], [1.263, 6.16, 10.227], [10.48, 10.19, 9.986], [8.837, 1.728, 7.527], [5.156, 6.067, 6.187], [8.263, 9.516, 9.083], [6.666, 4.734, 7.926], [5.213, 7.354, 9.384], [9.027, 5.671, 11.387], [4.788, 8.552, 5.64], [4.488, 2.366, 13.808], [4.925, 6.057, 10.3], [4.737, 2.256, 7.406], [8.206, 0.366, 11.365], [1.644, 3.34, 8.938], [6.424, 5.077, 6.332], [7.0, 0.064, 12.416], [7.163, 9.081, 13.014], [2.22, 3.51, 13.352], [8.887, 4.7, 12.643], [8.926, 6.031, 8.197], [8.643, 1.626, 9.134], [3.774, 10.405, 6.912], [3.651, 3.121, 12.668], [3.943, 7.981, 13.868], [4.245, 7.67, 8.144], [7.83, 5.786, 5.832], [4.914, 8.584, 10.44], [1.404, 4.589, 6.696], [9.207, 7.297, 11.712], [0.145, 7.955, 12.206], [8.938, 6.659, 6.686], [8.978, 0.225, 6.914], [0.472, 9.606, 12.396], [2.813, 1.052, 8.994], [10.469, 5.29, 10.679], [2.266, 2.226, 10.029], [1.16, 1.568, 11.052], [3.998, 5.717, 11.584], [3.872, 6.787, 12.782], [8.029, 9.513, 7.472], [5.313, 4.664, 18.625], [9.536, 1.403, 24.149], [4.288, 9.236, 23.048], [0.789, 7.797, 24.573], [6.037, 1.401, 24.15], [0.703, 2.931, 19.045], [9.536, 6.652, 24.148], [5.6, 9.645, 18.706], [2.538, 8.12, 22.756], [7.786, 9.239, 23.051], [2.537, 6.649, 24.145], [4.346, 4.099, 20.925], [0.784, 5.356, 24.515], [0.787, 3.986, 23.047], [9.624, 5.465, 20.311], [7.782, 5.359, 24.522], [2.529, 0.006, 20.499], [6.306, 1.973, 19.538], [7.788, 2.551, 24.575], [6.99, 7.279, 16.564], [6.037, 2.872, 22.76], [4.323, 9.364, 20.95], [7.788, 7.8, 24.576], [4.286, 7.797, 24.574], [7.786, 3.989, 23.05], [9.329, 7.145, 19.235], [4.324, 7.993, 19.224], [5.908, 0.282, 20.383], [6.28, 6.978, 19.154], [2.537, 2.869, 22.754], [4.285, 2.548, 24.574], [2.507, 6.772, 16.66], [7.782, 0.11, 24.524], [9.525, 0.15, 22.564], [5.344, 4.942, 15.724], [4.186, 6.625, 20.694], [0.789, 2.548, 24.573], [2.532, 0.145, 22.563], [2.532, 5.341, 20.397], [7.798, 9.936, 20.622], [2.592, 3.766, 18.98], [4.536, 2.792, 19.027], [0.638, 2.566, 17.076], [0.746, 9.361, 20.902], [7.201, 2.333, 15.941], [0.788, 9.236, 23.047], [9.536, 8.124, 22.76], [6.032, 0.149, 22.564], [0.784, 0.107, 24.517], [4.287, 3.987, 23.047], [2.534, 5.395, 22.562], [4.209, 1.837, 17.337], [7.696, 4.57, 17.195], [6.037, 6.649, 24.149], [6.031, 5.398, 22.562], [5.905, 5.448, 20.46], [9.332, 1.837, 19.033], [9.975, 9.653, 18.68], [4.287, 0.106, 24.519], [2.491, 6.626, 18.75], [6.038, 8.122, 22.76], [2.612, 9.249, 18.931], [9.525, 5.399, 22.563], [9.08, 2.932, 16.862], [9.676, 0.321, 20.252], [9.537, 2.873, 22.76], [2.537, 1.4, 24.147], [0.732, 8.035, 19.153], [4.287, 5.355, 24.518], [2.408, 0.359, 15.62], [7.768, 4.705, 20.83], [1.053, 1.346, 20.28], [8.906, 8.535, 15.332], [9.902, 4.398, 18.639], [6.943, 3.95, 14.102], [0.759, 4.119, 20.889], [4.32, 7.567, 17.241], [2.008, 5.094, 15.83], [7.275, 7.99, 14.636], [3.975, 1.333, 20.306], [0.549, 9.518, 15.278], [7.322, 1.093, 13.68], [0.878, 6.605, 20.626], [2.74, 2.704, 15.732], [0.444, 4.947, 13.966], [0.905, 7.883, 17.05], [9.385, 3.873, 15.197], [4.413, 10.038, 16.42], [7.863, 8.708, 18.111], [6.786, 10.134, 15.896], [9.209, 0.906, 15.803], [5.266, 8.167, 14.753], [6.239, 5.621, 17.15], [2.766, 7.993, 14.988]]}, "structure_after_r2SCAN": {"cell_angstrom": [10.5, 10.5, 30.0], "elements": "Si O O O O O O Si O Si O O Si O Si Si O O O O O O O Si O Si Si Si O Si O O Si O Si O O O Si Si O O O O O O Si Si O O O O O O Si Si O O O O O Si Si O O O O Si O Si O Si O Hf Hf O Hf Hf Hf O O Hf Hf O O Hf Hf O Hf O O O O O O O Hf O Hf Hf O O O Hf O O O O O O Hf O O Hf O O O Hf O O O Hf O O O Hf O Hf O O O O O O O Hf Hf O Hf Hf O O O O O O La O O O Nb O La O O La La O O La La O O O Nb O", "tags": "0001010101010001011001101010100111000001011010011110001100101100101111101222212122212212112121222111122122112211111112222221122111212121122121111111111111111111111111", "positions_angstrom": [[4.192, 7.309, 6.546], [10.113, 2.678, 7.222], [5.676, 0.878, 5.424], [4.651, 4.369, 12.27], [7.445, 2.252, 6.93], [3.872, 9.23, 12.968], [2.158, 2.069, 6.701], [4.255, 9.655, 11.45], [2.629, 6.923, 6.319], [7.627, 0.679, 15.272], [1.363, 6.406, 8.647], [2.538, 5.3, 10.847], [7.486, 5.762, 8.88], [6.693, 7.176, 8.767], [5.198, 10.013, 6.243], [8.931, 0.208, 9.926], [8.448, 8.192, 6.68], [7.753, 5.337, 10.394], [7.348, 6.138, 13.879], [10.499, 6.681, 6.279], [5.989, 3.708, 5.556], [3.476, 2.594, 10.998], [1.211, 7.513, 10.98], [3.377, 1.341, 7.496], [2.724, 10.0, 10.947], [1.363, 6.176, 7.019], [1.146, 10.399, 11.098], [5.959, 2.256, 6.306], [5.525, 0.193, 11.661], [1.162, 3.162, 7.382], [6.44, 9.789, 7.264], [0.503, 7.223, 13.611], [1.271, 6.085, 10.208], [10.488, 10.192, 9.965], [8.837, 1.728, 7.527], [5.156, 6.067, 6.187], [8.263, 9.516, 9.083], [6.666, 4.734, 7.926], [5.213, 7.354, 9.384], [9.036, 5.602, 11.353], [4.788, 8.552, 5.64], [4.519, 2.229, 13.68], [4.924, 6.018, 10.241], [4.737, 2.256, 7.406], [8.208, 0.349, 11.352], [1.644, 3.34, 8.938], [6.424, 5.077, 6.332], [6.999, -0.022, 12.372], [7.185, 8.978, 12.92], [2.247, 3.38, 13.242], [8.914, 4.565, 12.554], [8.926, 6.031, 8.197], [8.643, 1.626, 9.134], [3.774, 10.405, 6.912], [3.694, 3.038, 12.58], [3.934, 7.842, 13.776], [4.245, 7.67, 8.144], [7.83, 5.786, 5.832], [4.903, 8.554, 10.446], [1.404, 4.589, 6.696], [9.239, 7.219, 11.696], [0.181, 7.87, 12.194], [8.938, 6.659, 6.686], [8.978, 0.225, 6.914], [0.463, 9.529, 12.363], [2.813, 1.052, 8.994], [10.464, 5.225, 10.62], [2.257, 2.211, 10.017], [1.173, 1.542, 11.06], [3.99, 5.619, 11.496], [3.778, 6.704, 12.66], [8.029, 9.513, 7.472], [5.408, 4.275, 18.417], [9.606, 0.972, 23.917], [4.359, 8.805, 22.816], [0.86, 7.366, 24.341], [6.108, 0.97, 23.918], [0.762, 2.536, 18.82], [9.606, 6.221, 23.916], [5.666, 9.241, 18.506], [2.608, 7.689, 22.524], [7.856, 8.808, 22.82], [2.608, 6.218, 23.913], [4.419, 3.683, 20.702], [0.854, 4.926, 24.283], [0.858, 3.555, 22.815], [9.676, 5.06, 20.104], [7.852, 4.928, 24.29], [2.617, -0.403, 20.253], [6.391, 1.582, 19.334], [7.859, 2.12, 24.343], [6.941, 7.049, 16.371], [6.108, 2.441, 22.528], [4.387, 8.942, 20.733], [7.859, 7.37, 24.344], [4.357, 7.367, 24.342], [7.856, 3.558, 22.818], [9.393, 6.761, 19.066], [4.412, 7.57, 19.048], [5.986, -0.113, 20.157], [6.359, 6.618, 19.016], [2.608, 2.438, 22.523], [4.356, 2.117, 24.342], [2.545, 6.448, 16.499], [7.853, -0.321, 24.292], [9.596, -0.281, 22.332], [5.275, 4.671, 15.508], [4.248, 6.199, 20.496], [0.86, 2.117, 24.341], [2.603, -0.286, 22.331], [2.593, 4.934, 20.176], [7.879, 9.545, 20.384], [2.66, 3.381, 18.752], [4.626, 2.412, 18.826], [0.665, 2.265, 16.862], [0.848, 8.946, 20.674], [7.207, 2.103, 15.944], [0.858, 8.805, 22.815], [9.606, 7.693, 22.528], [6.103, -0.282, 22.332], [0.854, -0.324, 24.285], [4.358, 3.556, 22.815], [2.604, 4.964, 22.33], [4.288, 1.504, 17.128], [7.687, 4.44, 16.875], [6.108, 6.218, 23.917], [6.102, 4.967, 22.33], [5.988, 5.041, 20.236], [9.391, 1.472, 18.872], [10.074, 9.292, 18.452], [4.358, -0.324, 24.288], [2.515, 6.269, 18.585], [6.109, 7.692, 22.528], [2.739, 8.885, 18.644], [9.595, 4.968, 22.331], [9.089, 2.736, 16.728], [9.76, -0.059, 20.027], [9.607, 2.443, 22.528], [2.608, 0.969, 23.915], [0.776, 7.622, 18.977], [4.357, 4.925, 24.286], [2.43, 0.119, 15.52], [7.837, 4.276, 20.62], [1.154, 0.925, 19.996], [8.891, 8.3, 15.313], [9.896, 4.003, 18.418], [7.014, 3.742, 14.034], [0.806, 3.701, 20.652], [4.445, 6.959, 17.103], [1.979, 4.806, 15.7], [7.287, 7.813, 14.495], [4.059, 0.922, 20.072], [0.53, 9.324, 15.31], [7.293, 0.986, 13.649], [0.93, 6.18, 20.449], [2.801, 2.448, 15.569], [0.438, 4.763, 13.855], [0.916, 7.504, 16.901], [9.382, 3.587, 15.014], [4.405, 9.738, 16.328], [7.949, 8.347, 17.908], [6.766, 9.901, 15.756], [9.199, 0.654, 15.694], [5.285, 7.942, 14.614], [6.144, 5.399, 16.923], [2.815, 7.802, 14.952]]}, "run_times": ["melt and quench of 2 cells with the learned potential PET-MAD, 64 runs (166 atoms): 2,450 to 6,468 s each on 4 vCPUs (AMD EPYC, Intel Xeon).", "r²SCAN relaxation, 128 runs (166 atoms): 124 to 1,191 s each on 16 vCPUs (AMD EPYC, Intel Xeon).", "HSE06 single point, 4 runs (166 atoms): 526 to 824 s each on 16 vCPUs (AMD EPYC, Intel Xeon)."]}